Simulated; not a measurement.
{"formula": "BiTaO4", "space_group": "I4_1/a", "property": "lattice thermal conductivity", "of": {"temperature_K": 300}, "method": {"name": "harmonic phonons by finite displacements in r²SCAN", "program": "Our DFT code for the forces and phonopy 4.13 for the interpolation, with our own scripts for the force constants and sums", "known_error": "In our tests of r²SCAN, 11 of 136 crystals with a measured structure had an imaginary mode, and in 7 crystals whose lowest mode was at 20i to 73i cm⁻¹, VASP's lay within 9 cm⁻¹ of it."}, "notes": ["Wavevectors q are in the reciprocal axes of the conventional cell.", "The vibrations are calculated without spin–orbit coupling, which can shift them with such heavy atoms.", "The remaining notes are on the crystal's structure and ground state.", "With spin–orbit coupling a gap in r²SCAN is usually too narrow, so it needn't be nearer the real one than the gap without."], "caution": "The crystal's structure or ground state is in some doubt; see the notes after the results.", "structure": {"origin_choice": 2, "cell": {"a": 5.324, "c": 11.322}, "sites": [["Bi", "4a", 0, 0.25, 0.125], ["Ta", "4b", 0, 0.25, 0.625], ["O", "16f", 0.1718, 0.0073, 0.7137]], "relaxed_in": "r²SCAN", "starting_structure": "a calculated one from the Alexandria database"}, "values": {"conductivity_W_per_m_K": null}, "ground_state": {"method": "r²SCAN", "program": "our DFT code", "energy_above_hull_meV_per_atom": 66, "magnetic_order": "none"}, "notes_on_the_results": {"notes": ["No conductivity was calculated, since the Boltzmann equation needs every phonon to be real.", "There are imaginary modes at 1 of the 4 wavevectors that were calculated. The lowest calculated mode is 28i cm⁻¹ at q = (1/2, 0, 1/2). It has 56% of its kinetic energy on Ta, 28% on O and 17% on Bi. O moves furthest. So the crystal would distort at 0 K, unless zero-point motion prevents it. Heat can make such a structure stable, which harmonic phonons can't show. The interpolation between the waves goes down to 41i cm⁻¹, which may be its own error.", "The remaining notes are on the crystal's structure and ground state.", "The crystal lies 66 meV per atom above another structure of this formula, a measured one (COD 1532721) in space group Pnna.", "Without spin–orbit coupling, a wide gap in r²SCAN of an oxide of Bi is typically within about 10% of the measured edge of absorption."]}, "run_times": {"this_property": ["Our DFT code, r²SCAN single point, 43 runs: from 7 s (12 atoms, 72 k-points) to 34 s (24 atoms, 36 k-points) on 4 vCPUs (AMD EPYC), summing to 17 min.", "Our DFT code, r²SCAN DFPT permittivity and Born charges with their ground state (12 atoms, 75 k-points, further k-points of its own for the field's response): 10 s on 16 vCPUs (AMD EPYC).", "phonopy, phonon spectrum and thermal properties from given force constants (12 atoms): 6 s on 4 vCPUs (AMD EPYC).", "phonopy, phonon density of states from given force constants (12 atoms): 3 s on 4 vCPUs (AMD EPYC).", "Together these used 72 vCPU-minutes."]}}